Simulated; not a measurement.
{"formula": "Mn3V(PO4)6", "space_group": "R3", "property": "plasma frequency and Fermi velocity", "method": {"name": "r²SCAN+U (U = 1.7 eV on Mn and 1 eV on V)", "program": "The DFT code and BoltzTraP2 26.3.1", "known_error": "In our tests on 28 metals, its plasma frequencies missed the measured ones by 13% in the median and were mostly too high, most of all in the magnets Fe and FeSn, at 1.7 and 2.6 times the measured."}, "notes": ["BoltzTraP2 interpolated the bands from 1922 irreducible k-points. The sums over the Fermi surface are at 300 K, without spin–orbit coupling. The plasma frequency is Drude's, unscreened. All electrons are taken to have one mean free path λ, which isn't calculated. Correlations that make electrons heavier are left out.", "These figures depend on the U, and this method can leave a real Mott insulator metallic.", "These are the figures of the magnetic order that is given, and can change much with that order.", "The remaining notes are on the crystal's structure and ground state.", "r²SCAN+U can choose the wrong magnetic order, or give one to a crystal that really has none."], "caution": "The crystal's structure or ground state is in some doubt; see the notes after the results.", "values": {"plasma_frequency_eV": 0.4, "rms_fermi_velocity_1e5_m_per_s": 0.4, "resistivity_times_mean_free_path_1e-16_ohm_m2": 132, "lowest_plasma_frequency_eV": 0.33, "highest_plasma_frequency_eV": 0.51, "resistivity_times_mean_free_path_along_best_axis_1e-16_ohm_m2": 87.8, "resistivity_times_mean_free_path_along_worst_axis_1e-16_ohm_m2": 177, "spin_polarisation_of_current_percent": 98}, "structure": {"cell": {"a": 8.129, "c": 21.411}, "sites": [["Mn", "3a", 0, 0, 0], ["Mn", "3a", 0, 0, 0.2139], ["Mn", "3a", 0, 0, 0.5069], ["V", "3a", 0, 0, 0.7212], ["P", "9b", 0.0015, 0.2858, 0.6087], ["P", "9b", 0.0026, 0.7211, 0.1108], ["O", "9b", 0.0065, 0.8135, 0.0487], ["O", "9b", 0.0284, 0.1959, 0.9474], ["O", "9b", 0.0822, 0.2172, 0.5562], ["O", "9b", 0.0884, 0.2207, 0.2639], ["O", "9b", 0.1478, 0.4798, 0.3366], ["O", "9b", 0.1599, 0.6857, 0.437], ["O", "9b", 0.1985, 0.7473, 0.8304], ["O", "9b", 0.2016, 0.7549, 0.1229]], "relaxed_in": "r²SCAN+U (U = 1.7 eV on Mn and 1 eV on V)", "starting_structure": "a calculated one from the Alexandria database"}, "ground_state": {"method": "r²SCAN+U", "program": "dft", "energy_above_hull_meV_per_atom": 56, "magnetic_order": "ferrimagnetic", "kind_of_order_is_decided_in_this_method": false}, "notes_on_the_results": {"notes": ["The plasma frequency is 0.33 eV in the ab plane and 0.51 along c, with a root mean square of 0.40.", "The resistivity times λ is 177 × 10⁻¹⁶ Ω m² in the ab plane and 87.8 along c, with a harmonic mean of 132.", "The mean plasma frequency is 0.40 eV for the majority spin and 0.04 eV for the minority spin, which add in squares. In these sums the two spins have 0.46 and 0.00 states per eV and atom. With one relaxation time, the current's spin polarisation is 98%, in favour of the majority spin.", "The remaining notes are on the crystal's structure and ground state.", "The magnetic order is undecided, since the lowest states are too close to rank with confidence.", "The ground state's Fermi level lies less than 0.1 eV below a gap of about 1.8 eV, with 1 hole between them for every 34 atoms. A functional without exact exchange, or a high symmetry, can spread out a carrier that the real crystal traps.", "The crystal comes out as a metal with its U, which suits insulators: a U favours moments, and an order of charges or orbitals that would open a gap can be missed."]}, "run_times": {"this_property": ["r²SCAN+U single point with band energies, 12 runs (34 atoms, 6×6×6 k-mesh, spin-polarised): from 3.7 min (bands at 112 k-points) to 5.9 min (bands at 384 k-points) on 16 vCPUs (AMD EPYC), summing to 60 min.", "BoltzTraP2, band interpolation and Boltzmann transport, 4 runs (34 atoms, 17 bands): from 4 s (112 irreducible k-points) to 19 s (1,922 irreducible k-points) on 4 vCPUs (Intel Xeon), summing to 34 s.", "Together these used 16 vCPU-hours."]}}